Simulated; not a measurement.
{"formula": "BaCa4Rh", "space_group": "C2/c", "property": "magnetic ground state among collinear orders", "method": {"name": "r²SCAN", "program": "dft", "known_error": "On metals with no moment on V to Ni or in an f shell in our tests, it told rightly whether a magnet has a net moment or is an antiferromagnet in 4 of 7, gave moments to 7 of 18 that have no magnetic order, and made weak magnets' moments several times too large. Its competing phases and elements may have used any of our builds. Put on one zero, their energies agreed within 0.13 meV per atom in nine of ten, but about one magnetic run in fifty ended in another state."}, "notes": ["The moments are spins alone, and a site's is that within a sphere whose radius is about 0.4 of its atom's shortest bond.", "The polarisation is averaged over about 0.1 eV."], "caution": "Some of these results are doubtful; see the notes after them.", "values": {"magnetic_order": "ferromagnetic", "kind_of_order_is_decided_in_this_method": false, "net_moment_μB_per_formula_unit": 0.75, "magnetisation_T": 0.037, "site_moments_μB": {"Ba": 0.2, "Rh": 0.09}, "spin_polarisation_at_fermi_level_percent": 3, "list_of_orders": [{"order": "parallel spins", "energy_meV_per_magnetic_atom": 0}, {"order": "spins opposed in all of the Ba–Ba pairs at 6.98 Å and half at 9.04 Å", "energy_meV_per_magnetic_atom": 6.9}, {"order": "spins opposed in none of the Ba–Ba pairs at 6.98 Å and all at 9.04 Å", "energy_meV_per_magnetic_atom": 9.9}, {"order": "no moments", "energy_meV_per_magnetic_atom": 14.0}]}, "structure": {"cell": {"a": 17.738, "b": 6.984, "c": 7.951, "beta": 105.73}, "sites": [["Ba", "4e", 0, 0.0689, 0.25], ["Ca", "8f", 0.1063, 0.4233, 0.9534], ["Ca", "8f", 0.2094, 0.0776, 0.6675], ["Rh", "4c", 0.25, 0.25, 0]], "relaxed_in": "r²SCAN", "starting_structure": "a calculated one from the Alexandria database"}, "ground_state": {"method": "r²SCAN", "program": "dft", "energy_above_hull_meV_per_atom": 41}, "notes_on_the_results": {"notes": ["By their coarse meshes of k-points, the list's energies can be several meV off.", "The magnetic order is undecided, since the lowest states are too close to rank with confidence. One of them has opposed spins and no net moment, and the values are for another. DFT often gives a metal weak moments that the real one lacks, so this one's may not be real.", "No state is clearly lower than this one, of those found from 11 collinear starts. The list's distances and energies, per Ba, are from rougher runs with fewer k-points, on the structure relaxed from parallel spins. With the two compared states relaxed and with the full k-points, the best other state lies 1.6 meV per Ba higher. Most of the moment lies outside the spheres of the atoms that count as magnetic, so these energies aren't couplings between those atoms' spins. One rougher run, whose opposed spins are slight within the atomic spheres, ended 0.9 meV per Ba below parallel spins, and isn't counted among the other states."]}}